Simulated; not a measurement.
{"formula": "V4W", "space_group": "R-3m", "property": "optical response and colour of a metal", "method": {"name": "r²SCAN", "program": "dft", "known_error": "In our tests on 21 metals, its reflectance near 633 nm missed the measured one by 4 percentage points in the median, but by 19 to 28 in copper, TiN and AuAl₂, and in an earlier test by 38 in VN."}, "notes": ["The spectrum is that of independent particles, without local fields or spin–orbit coupling. The free electrons' damping isn't calculated, but taken as 0.1 eV. The transitions between bands are smeared by 0.1 eV, and their lifetimes, which would smooth peaks and dips, are left out.", "A reflectance is a flat surface's at normal incidence, and the colour is that of its mirror reflection in daylight. They and ε are means over polarisations. The film is free-standing and has that mean ε, and the sunlight is AM1.5G. The sphere is far smaller than the wavelength, and a value for a range is a mean over photon energy. The dip is the lowest clear local minimum from 390 to 750 nm, and its place is only rough.", "These are the figures of the magnetic order that is given, and can change much with that order. The plasma energy and colour can be far off if the moments are false.", "The lowest plasmon is taken as the first energy at which ε₁ rises through zero with an ε₂ under 2, or under 5 if that zero is sharp. The strongest peak of energy loss can lie far higher. Over 8 eV ε₁ often grazes zero, so the plasmon can be many eV wide, and another zero could have counted. Its energy hasn't been tested against measurement."], "caution": "The crystal's structure or ground state is in some doubt; see the notes after the results.", "structure": {"cell": {"a": 4.264, "c": 13.153}, "sites": [["V", "6c", 0, 0, 0.1976], ["V", "6c", 0, 0, 0.401], ["W", "3a", 0, 0, 0]], "relaxed_in": "r²SCAN", "starting_structure": "a calculated one from the Alexandria database"}, "values": {"unscreened_plasma_energy_of_free_electrons_eV": 5.47, "least_unscreened_plasma_energy_over_polarisations_eV": 4.98, "polarisation_of_plasmon_and_onset": "across c", "lowest_plasmon_eV": 10.77, "interband_onset_eV": null, "reflectance_percent": {"450 nm": 53, "550 nm": 54, "633 nm": 55, "650 nm": 55}, "permittivity_at_633_nm": {"ε1": 1.6, "ε2": 24}, "dip_in_reflectance": {"wavelength_nm": 430, "reflectance_percent": 52}, "interband_ε2": {"0.5 eV": 117, "0.75 eV": 33, "1 eV": 19, "1.25 eV": 18, "1.5 eV": 20, "2 eV": 23, "3 eV": 21, "5 eV": 13}, "colour_CIELAB": {"L*": 79, "a*": -1, "b*": 1, "C*": 2}, "sunlight_absorbed_by_an_opaque_piece_percent": 36, "daylight_through_a_10_nm_film_percent": 19, "width_of_hyperbolic_range_eV": 0.0, "absorption_of_a_small_sphere_in_water_um2_per_um3": {"400 to 700 nm": 11, "700 to 1350 nm": 5.3}, "mean_interband_ε2_from_800_to_2500_nm": 32}, "ground_state": {"method": "r²SCAN", "program": "dft", "energy_above_hull_meV_per_atom": 3, "magnetic_order": "antiferromagnetic", "kind_of_order_is_decided_in_this_method": false}, "notes_on_the_results": {"notes": ["The free electrons' plasma energy is 5.47 eV (5.7 across c and 5.0 along c). The plasmon is given for light polarised across c, where the crystal conducts best. That polarisation's ε₁ first rises through zero at 1.59 eV, but with an ε₂ of 22 that is too damped to count as a plasmon. The lowest zero that is sharp, or has little loss, is the plasmon at 10.77 eV.", "Up to 8 eV, the mean ε₂ of the transitions between bands has a local peak of 25 at 3.7 eV. For light polarised across c, the ε₂ of the transitions between bands is already over 1 at 0.3 eV, the lowest energy that is looked at, so no onset is given. A clear window, in which it stays under 1 just above the plasmon, is looked for only where the plasmon lies under 5 eV.", "The absorption of a small sphere of it in water has no strong, clear peak between 0.5 and 5 eV, but rises to 26 μm² per μm³ by 5 eV. The sphere's plasmon needs ε₁ near −3.5 and a small ε₂.", "From 1.60 eV to 1.86 eV, ε₁ is negative for one polarisation and positive for another, and that is the widest of several such stretches. But to count as hyperbolic it has to be larger in size than ε₂ in both, and no such range is 0.05 eV wide. Within that stretch it comes nearest at 1.68 eV, where ε is 1.3 + 23i across c and −1.3 + 23i along c.", "The remaining notes are on the crystal's structure and ground state.", "The magnetic order is undecided, since the lowest states are too close to rank with confidence. DFT often gives a metal weak moments that the real one lacks, so this one's may not be real."]}, "run_times": {"this_property": ["r²SCAN single point with independent-particle optics (10 atoms, 800 k-points, 94 empty bands, spin-polarised): 15 min on 16 vCPUs (AMD EPYC)."]}}